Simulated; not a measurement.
{"formula": "RbPN2", "space_group": "C2/c", "property": "electric field gradients and quadrupole couplings", "method": {"name": "r²SCAN", "program": "dft", "known_error": "In our tests on 74 crystals, 83 quadrupole couplings of various elements lay typically 10% from the measured ones, and within 25% four times in five, though small ones can be far off."}, "notes": ["The gradients are for atoms at rest. Vzz is the tensor's principal value of largest size. A coupling is the size of eQVzz/h, for the isotope's tabulated quadrupole moment Q (Stone, IAEA, INDC(NDS)-0833, 2021).", "The remaining notes are on the crystal's structure and ground state.", "The gap in r²SCAN is typically 20 to 30% too narrow, by our tests."], "values": {"sites": {"Rb": {"Vzz_1e21_V_per_m2": 4.3, "asymmetry": 0.35, "isotope": "87Rb", "quadrupole_coupling_size_MHz": 13.9, "highest_NQR_line_MHz": 7.09}, "P": {"Vzz_1e21_V_per_m2": -1.16, "asymmetry": 0.41}, "N": {"Vzz_1e21_V_per_m2": 4.59, "asymmetry": 0.44, "Vzz_axis": "along c", "isotope": "14N", "quadrupole_coupling_size_MHz": 2.27, "highest_NQR_line_MHz": 1.95}}}, "structure": {"cell": {"a": 6.329, "b": 10.586, "c": 4.519, "beta": 110.08}, "sites": [["Rb", "4e", 0, 0.1551, 0.25], ["P", "4e", 0, 0.5016, 0.25], ["N", "8f", 0.1472, 0.4198, 0.0732]], "relaxed_in": "r²SCAN", "starting_structure": "a calculated one from the Open Quantum Materials Database"}, "ground_state": {"method": "r²SCAN", "program": "dft", "energy_above_hull_meV_per_atom": 27, "magnetic_order": "none"}, "notes_on_the_results": {"notes": ["By Löwdin's projections, N's p orbital along the axis of Vzz holds 1.30 electrons, and the two across it 1.60 each on average. These counts move charge from anions to cations, so they compare only between sites with like neighbours, and to about 0.03 electron. In our tests such counts followed large changes of a gradient, but not always those of about 10%.", "The remaining notes are on the crystal's structure and ground state.", "The crystal lies 27 meV per atom above another structure of this formula, one from our own calculations in space group Cmce."]}, "run_times": {"this_property": ["r²SCAN single point with electric field gradients (8 atoms, 288 k-points): 19 s on 4 vCPUs (Intel Xeon).", "r²SCAN single point (8 atoms, 288 k-points): 19 s on 4 vCPUs (Intel Xeon).", "Together these used 2.5 vCPU-minutes."]}}